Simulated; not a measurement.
{"property": "capture of carriers at a defect's level", "host": "α-Al₂O₃", "formula": "Al2O3", "space_group": "R-3c", "defect": "Ca on a site of Al next to Zr on a site of Al", "symbol": "Ca_Al–Zr_Al", "level": "(+2/+1)", "series": ["Capture at the levels of Ca_Al–Zr_Al in α-Al₂O₃", "Capture at the (+2/+1) level of Ca_Al in α-Al₂O₃, alone and with a neighbouring defect", "Capture at the (+2/+1) level of Zr_Al in α-Al₂O₃, alone and with a neighbouring defect"], "method": "Every value is calculated by DFT, and not measured, in our plane-wave PAW DFT code. Each is under its method's name: the screened hybrid HSE06; DD-r²SCAN, which is r²SCAN with a share of 1/ε∞ = 0.322 of unscreened exact exchange; the middle-range hybrid HISS; or plain r²SCAN, whose gap is too narrow. The cell has 190 sites, on r²SCAN's lattice, with one mean-value k-point and smooth cutoffs centred on 510 eV (HSE06 and HISS) and 540 eV (DD-r²SCAN and r²SCAN). Each charge's start came from a search of many sites, shapes and spins in r²SCAN and HSE06, on an earlier build. HSE06 relaxed those starts. To find two states that a downhill path joins, one charge's structure is then given the other charge and relaxed. Each method relaxed both states at those spins, and followed each along the line through the minima, with closed shells kept unpolarised. Lower electronic states were searched for at both minima's structures, and not at the other points. The points take a looser SCF tolerance than the default, which moved a test's energy by under 0.2 meV. Where the carrier leaves its orbital on the defect, the difference of the two curves is extended as a straight line. Levels have Kumagai and Oba's correction (Phys. Rev. B 89, 195205), and count from that method's own band edges. The ions beyond the cell are added, as a second vibration that a point charge displaces, to the relaxation energies, Huang–Rhys factors, light, barriers and cross-sections. Cross-sections follow Alkauskas, Yan and Van de Walle (Phys. Rev. B 90, 075202), on each method's anharmonic curves. All take HSE06's electron–phonon coupling with the bands within 26 meV of the edge, uncorrected for the cell's charge, and a point charge's Sommerfeld factor at HSE06's harmonic mean mass. That analysis is by our own code. There is no spin–orbit coupling, dispersion term, vibrational entropy or narrowing of the gap by vibrations.", "lab_check": {"result": "This kind missed most of the marks that were set before it was compared with measurements. Only its levels passed. The figures are HSE06's, mostly for Si, Ge and GaN, and no gate oxide or silicon nitride was checked.", "levels": "Passed in HSE06 and DD-r²SCAN, and missed in the other two. 55 of 57 were found, and missed by 0.13 eV on average (10% of the gap), and by up to 0.67. DD-r²SCAN's missed by 0.13, HISS's by 0.18 and r²SCAN's by 0.28. Differences within a host missed by 0.14 eV, which is 90% of their mean size, though those over 0.2 eV had the right sign in 93% of pairs. The only three in oxides (Ga₂O₃ and ZnO) were all about 0.4 eV too shallow (34 to 71% of their depth). HSE06's gaps of GaN and AlN are 8% too narrow, and the other hybrids' 5 to 16% too wide. Oxides' gaps may be further off.", "relaxation_energies": "Missed. 20 were too large by 0.17 eV on average (53% of the measured mean), as an offset and not a factor, and the other hybrids' were larger still. In GaN about 0.07 eV of that comes from how the measured ones are defined. Changes within a host were good to 28%, and those over 0.1 eV had the right sign in 96% of pairs. Ten phonon energies were 37% too low, largely as they leave out the ions beyond the cell.", "light": "Missed. All 16 energies were too low, by 0.45 eV on average (17%; DD-r²SCAN's missed by 12% and HISS's by 11%) and by up to 1.3 in ZnO, though changes over 0.2 eV within a host all had the right sign. Ten widths in GaN were within 11% on average, but their order was unreliable.", "cross_sections": "Missed badly. 30 of 44 got a value. The 16 that release under three times their relaxation energy were off by a median factor of 10, and by up to 10⁵. The other 14 were off by a median factor of about 6,000, and by up to 10¹⁰ or more, nearly all too low, as were all 7 at attractive centres.", "barriers": "Missed. The cross-sections' own had a value for only 11, which missed by 0.02 eV on average, or as much as their size. Of the 16 classical barriers on the curves, 8 were under 0.1 eV, and the rest were 0.12 to 2.3 eV. So a high barrier or a small cross-section here doesn't show that the real capture is slow."}, "known_error": "A random sample, of 69 levels of 25 defects, was repeated in HSE06 in a cell about twice as large, at one k-point. In gaps over 2 eV the levels moved by 0.3% of the gap on average, the relaxation energies by 1.5% of their mean and the barriers by 5% of theirs. In narrower gaps those were 1.3%, 7% and 27%, the last mostly in a few cases. Cross-sections typically moved under twofold, but at worst by over 10⁵ (in Ge). By the later, fuller set of those repeats, about one in nine distances between the minima, and one in seven Huang–Rhys factors, moved by 10% or more. Searching 26 crossings in all coordinates changed their barriers by about 20% of their mean, and lowered 5 by over 0.1 eV. In a small cell, VASP's HSE06 repeated 172 sums of the two relaxation energies to 0.3% of their mean in the wider gaps, and to 0.5% in the narrower. In one more it ended in another electronic state, and was 55% higher. A barrier that rests on an extended curve is rough. Searching 61 defects again, with three times the random moves, found a lower state at 7 of their 183 stable charges (4%).", "definitions": "Q is the mass-weighted distance along the straight line from the higher charge's minimum (x = 0) to the lower's (x = 1). A charge's relaxation energy is its energy at the other's structure above its own minimum. Its phonon energy is from the cell's curvature along Q about that minimum, and its Huang–Rhys factor counts the phonons in its relaxation. A barrier on the curves is the least classical energy at which the two states meet, with the carrier at its band's edge. Tunnelling or a crossing off the line can make a real activation energy far lower, and a repulsive centre's field adds to it. Marcus's is (released − λ)²/4λ, for the mean relaxation energy λ, where the two are within twofold. A capture is inverted if it releases more than the final charge's relaxation energy. Light's energies are vertical ones, between the level and that band's edge. They're given where they lie in the gap and both charges keep the carrier on the defect, and don't show that it glows. A width is at half height, for a Gaussian. It takes one vibration along the line for all those in the cell, and so is narrower than they would give wherever soft and stiff ones both take part. A cross-section is for direct capture by many phonons alone, into one final structure, and is the coefficient over √(3kT/m), with the density-of-states mass. It leaves out capture through excited or hydrogen-like states, other vibrations, Auger capture and light, so a real one can be far larger. The carrier is taken to be in its band, though many oxides trap holes by themselves. A host's atom between the sites, with an empty site beside it, has sometimes just swung aside by about 1 Å, with its bonds whole. A small v is a vacancy.", "notes_with_values_in_HSE06_unless_they_name_another_method": ["Some of these results are doubtful; see the notes after them."], "band_gap_eV": {"HSE06": 8.11, "DD-r²SCAN": 10.15, "HISS": 9.45, "r²SCAN": 7.15}, "level_above_valence_band_eV": {"HSE06": 0.34, "DD-r²SCAN": 1.31, "HISS": 0.76, "r²SCAN": -0.23}, "distance_between_the_minima_u½Å": {"HSE06": 1.69, "DD-r²SCAN": 2.12, "HISS": 1.9, "r²SCAN": 1.36}, "longest_move_of_an_atom_Å": {"HSE06": 0.17, "DD-r²SCAN": 0.2, "HISS": 0.18, "r²SCAN": 0.12}, "part_of_each_relaxation_energy_from_ions_beyond_the_cell_eV": 0.39, "states": [{"charge": 2, "net_spin_μB": 2, "structure_in_HSE06": "One Zr lies on a 6-fold site of Al, with 6 O at 2.00 to 2.10 Å. One Ca lies 0.41 Å from a 6-fold site of Al, with 6 O at 2.07 to 2.37 Å. Those two atoms are 3.08 Å apart.", "relaxation_is_a_rough_one_from_an_extended_curve_in": "HSE06, HISS and r²SCAN", "relaxation_energy_eV": {"HSE06": 1.17, "DD-r²SCAN": 1.47, "HISS": 1.51, "r²SCAN": 0.61}, "phonon_energy_meV": {"HSE06": 53, "DD-r²SCAN": 49, "HISS": 53, "r²SCAN": 40}, "Huang_Rhys_factor": {"HSE06": 18.0, "DD-r²SCAN": 26.0, "HISS": 25.0, "r²SCAN": 9.1}}, {"charge": 1, "net_spin_μB": 1, "structure_in_HSE06": "One Zr lies on a 6-fold site of Al, with 6 O at 2.00 to 2.09 Å. One Ca lies 0.40 Å from a 6-fold site of Al, with 6 O at 2.06 to 2.40 Å. Those two atoms are 3.06 Å apart.", "relaxation_energy_eV": {"HSE06": 1.53, "DD-r²SCAN": 1.89, "HISS": 1.92, "r²SCAN": 0.84}, "phonon_energy_meV": {"HSE06": 63, "DD-r²SCAN": 56, "HISS": 61, "r²SCAN": 59}, "Huang_Rhys_factor": {"HSE06": 22.0, "DD-r²SCAN": 30.0, "HISS": 29.0, "r²SCAN": 11.0}}], "electron_capture": {"reaction": "Ca_Al–Zr_Al(+2) + e⁻ → Ca_Al–Zr_Al(+1)", "centre": "attractive", "energy_released_eV": {"HSE06": 7.77, "DD-r²SCAN": 8.84, "HISS": 8.69, "r²SCAN": 7.38}, "barrier_rests_on_an_extended_curve_in": "HSE06, DD-r²SCAN, HISS and r²SCAN", "barrier_on_the_curves_eV": {"HSE06": "over 2.5", "DD-r²SCAN": "over 2.5", "HISS": "over 2.5", "r²SCAN": "over 2.5"}, "Marcus's_barrier_eV": {"HSE06": "over 2.5", "DD-r²SCAN": "over 2.5", "HISS": "over 2.5", "r²SCAN": "over 2.5"}, "emitted_light_eV": {"HSE06": 6.25, "DD-r²SCAN": 6.95, "HISS": 6.77, "r²SCAN": 6.55}, "its_width_at_0_K_eV": {"DD-r²SCAN": 0.82, "HISS": 0.88, "r²SCAN": 0.56}, "doubts_on_the_cross_section": "In HSE06 the capture releases over three times its relaxation energy, where one vibration gives far too little, and other routes usually take over. The coupling was taken at a minimum beyond the stretch over which the curves follow one orbital, so it may be another orbital's. An attractive centre often captures much faster through its hydrogen-like states.", "direct_multiphonon_cross_section_at_300_K_cm²": {"HSE06": "under 1e-24", "DD-r²SCAN": "under 1e-24", "HISS": "under 1e-24", "r²SCAN": "under 1e-24"}, "in_HSE06": {"coupling_eV_per_u½Å": 0.011, "coupling_taken_at": "Ca_Al–Zr_Al(+2)", "Sommerfeld_factor_at_300_K": 20.0}}, "hole_capture": {"reaction": "Ca_Al–Zr_Al(+1) + h⁺ → Ca_Al–Zr_Al(+2)", "centre": "repulsive", "energy_released_eV": {"HSE06": 0.34, "DD-r²SCAN": 1.31, "HISS": 0.76, "r²SCAN": -0.23}, "barrier_rests_on_an_extended_curve_in": "HISS and r²SCAN", "barrier_on_the_curves_eV": {"DD-r²SCAN": 0.01}, "Marcus's_barrier_eV": {"HSE06": 0.19, "DD-r²SCAN": 0.02, "HISS": 0.13, "r²SCAN": 0.32}, "absorbed_light_that_frees_the_carrier_eV": {"HSE06": 1.87, "DD-r²SCAN": 3.2, "HISS": 2.68, "r²SCAN": 0.6}, "doubts_on_the_cross_section": "The coupling along the line is very weak, as it is where symmetry forbids it, so other vibrations, or a band just past the edge, may carry the capture. The coupling was taken at a minimum beyond the stretch over which the curves follow one orbital, so it may be another orbital's.", "direct_multiphonon_cross_section_at_300_K_cm²": {"HSE06": 3.4e-23, "DD-r²SCAN": 2e-20, "HISS": 5.5e-22, "r²SCAN": "under 1e-24"}, "its_range_among_the_hybrids_in_decades": 2.8, "in_HSE06": {"coupling_eV_per_u½Å": 0.0012, "coupling_taken_at": "Ca_Al–Zr_Al(+2)", "Sommerfeld_factor_at_300_K": 0.0013, "coefficient_at_300_K_cm³_per_s": 2.7e-16, "cross_section_cm²": {"150 K": 1.3e-24, "450 K": 2.6e-22}, "its_activation_energy_near_300_K_eV": 0.13}}, "agreement_between_methods": {"the_level_lies": {"in the gap's lower half": "HSE06, DD-r²SCAN and HISS", "outside the gap": "r²SCAN"}, "the_lower_barrier_on_the_curves_is": {"the hole's": "HSE06, DD-r²SCAN, HISS and r²SCAN"}, "the_electron's_capture_is": {"inverted": "HSE06, DD-r²SCAN, HISS and r²SCAN"}, "the_hole's_capture_is": {"not inverted": "HSE06, DD-r²SCAN, HISS and r²SCAN"}, "range_of_λ_among_the_hybrids_as_percent_of_its_mean": 23}, "atoms_in_HSE06": {"orbital_that_takes_the_carrier": "By Löwdin's projections at x = 0.5 and one k-point, which can make like atoms differ, it has 40% on O9 (mostly p) and 35% on O11 (mostly p), and 11% on the half of the atoms that is furthest from the defect.", "bonds_and_near_distances_that_change_most_Å_from_+2_to_+1": ["O9–O11 2.13 → 2.36", "O11–Al4 1.960 → 1.808", "Al2–O11 2.155 → 2.004", "Al2–O10 1.819 → 1.906", "O9–Ca1 2.144 → 2.063", "O9–Al1 1.877 → 1.797", "O14–Al3 1.892 → 1.971"], "columns": "atom | place at x = 0, in Å from the defect's middle | move to x = 1, in Å | moments at x = 0 and 1, in μB | Bader charges likewise", "nearest_atoms": ["Zr1 | 0.04 0.01 1.54 | -0.01 0.00 -0.01 | 0.00 0.00 | 2.73 2.72", "Ca1 | -0.04 -0.01 -1.54 | 0.04 -0.06 0.01 | 0.05 0.03 | 1.56 1.55", "O1 | 1.84 -0.10 2.40 | -0.01 -0.01 0.00 | 0.00 0.00 | -1.60 -1.61", "O2 | -0.78 1.62 2.41 | 0.00 0.00 0.00 | 0.00 0.00 | -1.60 -1.60", "O3 | -0.96 -1.50 2.41 | 0.00 0.00 0.00 | 0.00 0.00 | -1.60 -1.61", "O4 | 1.96 0.13 -2.02 | 0.03 0.01 -0.01 | 0.00 0.00 | -1.67 -1.67", "O5 | 0.79 1.40 0.17 | 0.03 -0.01 0.02 | 0.01 0.00 | -1.58 -1.58", "O6 | 0.84 -1.37 0.19 | 0.00 -0.02 0.02 | 0.00 0.00 | -1.59 -1.59", "O7 | -1.57 -0.03 0.20 | 0.00 0.00 0.00 | 0.00 0.00 | -1.59 -1.59", "O8 | -0.85 -1.93 -2.04 | -0.02 -0.02 0.00 | 0.38 0.40 | -1.36 -1.34", "O9 | -1.18 1.74 -2.02 | 0.13 -0.10 0.01 | 0.41 0.00 | -1.33 -1.67", "O10 | -1.55 -0.15 -4.05 | -0.03 0.01 0.00 | 0.01 0.01 | -1.72 -1.71", "Al1 | 0.05 2.87 -2.87 | -0.01 -0.06 0.04 | 0.01 0.00 | 2.59 2.59", "Al2 | -2.37 1.35 -3.41 | 0.01 0.09 0.11 | 0.01 0.00 | 2.58 2.59", "O11 | -3.08 2.69 -1.89 | -0.08 -0.01 -0.07 | 0.44 0.00 | -1.33 -1.72", "O12 | -0.74 -4.06 -1.88 | 0.00 0.00 0.00 | 0.47 0.45 | -1.30 -1.32", "O13 | 3.94 1.43 -1.96 | 0.02 0.00 0.00 | 0.00 0.00 | -1.72 -1.72", "Al3 | -2.30 4.20 -1.08 | -0.05 -0.07 -0.06 | 0.01 0.00 | 2.59 2.59", "Al4 | -4.78 2.75 -2.87 | 0.02 0.01 0.06 | 0.01 0.00 | 2.59 2.59", "O14 | -1.60 5.40 0.19 | -0.02 -0.01 -0.01 | 0.00 0.00 | -1.72 -1.72"]}, "curves_in_HSE06": {"columns": "x | Q in u½Å | the cell's energy in eV above its own minimum, of Ca_Al–Zr_Al(+2) | of Ca_Al–Zr_Al(+1). Brackets mark a point that the curve leaves out, as one charge's electrons are changing their state there or before it, and a dash one that wasn't obtained.", "points": ["-1.57 | -2.64 | 2.609 | –", "-1.16 | -1.96 | 1.408 | –", "-0.77 | -1.30 | 0.609 | –", "-0.39 | -0.66 | 0.153 | (1.440)", "0.00 | 0.00 | 0.000 | (1.132)", "0.25 | 0.42 | 0.058 | 0.726", "0.50 | 0.84 | 0.222 | 0.328", "0.75 | 1.26 | 0.455 | 0.083", "1.00 | 1.69 | (0.640) | 0.000", "1.33 | 2.24 | (0.818) | 0.145", "1.66 | 2.80 | – | 0.607", "2.00 | 3.37 | – | 1.409", "2.34 | 3.95 | – | 2.612"]}, "host_crystal": {"primitive_cell_Å": ["-4.7596 0.0000 0.0000", "2.3798 -4.1219 0.0000", "-2.3798 1.3740 4.3321"], "supercell_matrix": [[-2, -3, -1], [0, 2, -1], [3, 0, -1]], "nearest_image_Å": 12.7, "means_over_directions_in_r²SCAN": {"optical_permittivity": 3.1, "static_permittivity": 10.1, "mean_longitudinal_optical_phonon_meV": 108}, "masses_of_one_band_and_valley_in_HSE06": {"electron": {"density_of_states": 0.38, "harmonic_mean": 0.38}, "hole": {"density_of_states": 2.1, "harmonic_mean": 0.9}}}, "notes_on_the_results": {"notes_with_values_in_HSE06_unless_they_name_another_method": ["In HSE06 the carrier changes its orbital on the defect between the minima. The curves keep to one orbital, so barriers beyond that change are less sure.", "In r²SCAN the level lies outside the gap, so one of the two charges would give up its carrier to a band."]}, "run_times": ["HSE06 relaxation and search for lower electronic states in our DFT code, 3 runs (190 atoms): 22 to 37 s each on one H100.", "HSE06 in our DFT code: both charges' relaxations, the points of both curves, and the searches for lower electronic states (190 atoms): 173 s on one H100.", "HSE06 relaxation of the perfect supercell, and band edges in the primitive cell, in our DFT code (190 atoms): 22 s on one H200.", "HSE06 electron–phonon couplings with the band edges in our DFT code (190 atoms): 139 s on one H100.", "DD-r²SCAN in our DFT code: both charges' relaxations, the points of both curves, and the searches for lower electronic states (190 atoms): 308 s on one H100.", "DD-r²SCAN relaxation of the perfect supercell, and band edges in the primitive cell, in our DFT code (190 atoms): 14 s on one H200.", "HISS in our DFT code: both charges' relaxations, the points of both curves, and the searches for lower electronic states (190 atoms): 276 s on one H100.", "HISS relaxation of the perfect supercell, and band edges in the primitive cell, in our DFT code (190 atoms): 28 s on one H200.", "r²SCAN in our DFT code: both charges' relaxations, the points of both curves, and the searches for lower electronic states (190 atoms): 1,066 s on 32 vCPUs (AMD EPYC 9755).", "r²SCAN relaxation of the perfect supercell, and band edges in the primitive cell, in our DFT code (190 atoms): 12 s on 32 vCPUs (AMD EPYC)."]}